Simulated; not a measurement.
{"material": "amorphous SiO₂/largely crystalline HfO₂ with an oxide layer of Yb", "family": "dipole layers between amorphous silica and largely crystalline hafnia", "design": {"dopant": "Yb", "codopant": null, "share": 50}, "added_cations_1e14_per_cm2": {"Yb": 7.26}, "method": "Learned potentials made this structure. NEP89 quenched the two films, and PET-MAD relaxed them, and then, with every mass set to 25 u, melted the middle of the stack at 5000 K, held it at 3200 K for 4.5 ps, cooled it to 1400 K in 9 ps and then to 100 K, and relaxed it. r²SCAN in VASP at 420 eV (PAW, Γ point, dipole correction) then relaxed it for up to 12 steps, towards 0.12 eV/Å. Atoms tagged 0 stayed where the potentials put them, and those tagged 2 moved as one body. A threshold shift is the vacuum step of a blank, which is the same stack with a layer of HfO₂, less this stack's. The learned potential is poor for open 4f shells, so it melted Lu in place of Yb, and only the DFT relaxation tells the two apart. There Yb is trivalent, with its 4f electrons held in the core, so their levels are left out of the gap. Our DFT code has no PAW file of Eu, Gd or Yb with 4f in the core, so VASP calculated these cells. The undoped ones are our DFT code's.", "check_against_measurements": "This method missed its check: for six elements, differences between mean shifts were 0.32 V off, where 0.25 was allowed and predicting no change gives 0.44. That supports a large change's direction, and not its size. The other quantities are unchecked. No measured shift was compared for Yb.", "limits": "There is no silicon channel, gate metal or fixed charge, and the layer was put at the interface by hand. The potentials have no explicit long-range electrostatics. PET-MAD's energies favour large dipoles more than r²SCAN's do, so it probably exaggerates differences between layers. The slab's free faces can set its gap. The melt's height is fixed by an assumed volume for each oxide, which the added thickness mostly repeats.", "note": "This is one small glass. Its step scatters from glass to glass by 0.6 to 1.2 V, depending on the layer, so only the mean of many is a prediction. A state's shares are of its weight inside VASP's PAW spheres, and another division would give other shares.", "zero_of_the_shifts": "The blank only adds HfO₂ to HfO₂, which should shift nothing, yet its vacuum step lies 0.26 ± 0.05 V from that of the stack with no layer, for an unknown cause. So the zero of these shifts is unsure by about that much, and those from the blank were mostly more negative than the measured ones.", "threshold_shift_of_all_cells_V": {"mean": -0.272, "standard_error": 0.088, "cells": 127, "mean_from_the_stack_with_no_layer": -0.004}, "r2SCAN": {"vacuum_step_hafnia_less_silica_eV": -0.9, "slab_gap_eV": 4.332, "highest_filled_state_shares": {"O": 0.92, "Si": 0.0, "Hf": 0.05, "Yb": 0.03}, "lowest_empty_state_shares": {"O": 0.14, "Si": 0.0, "Hf": 0.86, "Yb": 0.0}, "threshold_shift_V": -0.051, "largest_force_left_eV_per_angstrom": 0.182, "dopants": {"Yb": {"effective_coordination_number": 4.94, "oxygen_bond_angstrom": 2.165, "share_of_its_oxygens_on_Si": 0.47, "share_of_its_oxygens_on_Hf": 0.57}}, "Si_O_Si_bridges": 41, "oxygens_on_one_Si": 14, "O_O_bonds": 0}, "structure_from_the_learned_potentials": {"cell_angstrom": [10.5, 10.5, 29.0], "elements": "O O O O Si O O Si O O O Si O O Si O O Si O O O O O O O O O O Si O Si O Si O O Si O Si O O O O Si O Si O O Si O O Si Si Si O O Si O O O O O Si Si O Si Si O Si Si Si O O O O O O O O O O Hf Hf Hf Hf Hf O Hf O O Hf Hf O O O O O O O O Hf O O O Hf Hf O Hf O O Hf Hf O Hf O O Hf O O O O O O Hf O O Hf Hf Hf O O Hf Hf Hf O Hf O O O O O O O O O O Yb O O O Yb O Yb O O Yb O O Yb Yb O O Yb O Yb", "tags": "01000010101100001000110010110110011101110110101010101000111111100011011021212121222121112212122222112212122111122221211112211211211122221111122111111111111111111111", "positions_angstrom": [[1.927, 1.31, 7.57], [2.572, 3.479, 16.435], [3.949, 4.829, 5.799], [0.362, 1.265, 5.449], [1.901, 1.433, 5.937], [4.692, 8.739, 5.315], [6.095, 5.186, 10.225], [2.369, 4.428, 5.929], [1.478, 0.75, 17.833], [0.579, 6.617, 7.373], [9.883, 10.295, 13.734], [5.23, 6.669, 10.628], [9.398, 4.539, 7.15], [5.057, 4.369, 8.0], [8.849, 8.543, 5.995], [2.846, 0.21, 5.423], [0.978, 9.62, 11.384], [0.757, 1.27, 8.686], [10.086, 7.746, 5.273], [2.122, 8.178, 5.794], [5.231, 1.263, 12.013], [5.264, 2.655, 9.954], [7.41, 8.107, 5.362], [7.438, 3.297, 8.375], [0.252, 4.862, 9.469], [5.612, 6.641, 6.608], [5.135, 7.861, 9.498], [9.406, 8.02, 12.198], [5.364, 5.053, 6.569], [0.812, 8.351, 18.07], [3.029, 5.118, 11.959], [6.166, 9.104, 7.433], [8.04, 3.655, 6.898], [10.425, 3.963, 11.76], [7.88, 3.121, 11.496], [9.883, 8.918, 8.765], [9.86, 1.13, 7.882], [10.099, 8.856, 11.032], [1.259, 1.37, 12.561], [0.69, 2.267, 9.888], [2.357, 2.89, 5.375], [7.11, 6.922, 14.416], [0.113, 1.19, 13.735], [6.804, 4.389, 6.088], [0.881, 3.751, 10.487], [1.598, 4.3, 7.384], [6.583, 9.307, 13.638], [5.981, 8.136, 6.125], [3.006, 0.926, 10.603], [1.528, 5.65, 5.174], [6.009, 7.785, 13.622], [9.491, 1.085, 6.295], [6.063, 3.862, 9.146], [8.904, 10.156, 5.843], [3.611, 9.394, 7.621], [0.962, 7.053, 5.856], [2.399, 3.979, 10.92], [10.456, 7.755, 9.809], [9.047, 9.659, 10.025], [0.697, 9.971, 8.703], [3.752, 6.126, 10.894], [4.63, 1.161, 10.499], [3.674, 8.288, 15.846], [8.875, 8.168, 7.569], [4.966, 9.235, 8.512], [0.256, 5.11, 7.888], [5.798, 7.202, 12.078], [9.028, 3.472, 12.523], [3.306, 9.262, 6.021], [2.111, 0.19, 11.83], [5.17, 0.028, 9.474], [8.444, 2.309, 6.075], [2.56, 6.603, 23.764], [6.087, 2.742, 19.938], [2.556, 1.354, 23.767], [4.375, 3.014, 18.164], [6.058, 9.043, 23.822], [4.152, 1.785, 14.961], [4.305, 1.394, 21.812], [0.921, 1.457, 15.108], [9.559, 5.232, 22.292], [4.308, 2.647, 23.396], [0.809, 7.896, 23.394], [6.053, 4.267, 18.469], [7.807, 7.896, 23.394], [3.222, 9.876, 15.75], [2.586, 4.183, 18.41], [9.622, 0.614, 19.92], [7.807, 1.396, 21.812], [0.808, 2.646, 23.395], [1.007, 1.555, 19.666], [2.559, 9.044, 23.826], [2.665, 7.992, 19.807], [0.81, 4.117, 22.006], [0.804, 1.395, 21.81], [2.559, 3.795, 23.824], [9.557, 6.6, 23.764], [7.805, 6.646, 21.81], [7.554, 0.328, 18.046], [0.82, 7.002, 19.698], [6.056, 6.603, 23.764], [9.558, 3.792, 23.818], [0.959, 5.757, 18.06], [2.561, 10.482, 22.297], [9.542, 4.558, 18.268], [6.058, 1.354, 23.767], [6.058, 5.232, 22.293], [4.615, 7.952, 14.527], [6.437, 3.596, 14.129], [7.712, 6.991, 19.679], [4.36, 1.646, 19.681], [7.808, 9.369, 22.006], [6.058, 10.483, 22.297], [9.559, 9.04, 23.818], [6.059, 3.794, 23.821], [6.003, 9.498, 18.411], [4.306, 6.644, 21.807], [9.497, 8.039, 19.842], [6.012, 5.511, 20.178], [2.567, 0.225, 20.16], [4.218, 5.493, 18.223], [4.308, 4.117, 22.007], [4.308, 7.894, 23.394], [5.817, 8.052, 19.822], [8.12, 3.107, 18.447], [7.809, 2.647, 23.395], [7.709, 1.531, 19.632], [0.401, 7.034, 16.325], [4.308, 9.367, 22.008], [2.495, 5.472, 20.177], [2.507, 1.469, 16.146], [4.234, 6.753, 19.748], [9.56, 10.482, 22.295], [0.812, 9.368, 22.008], [2.559, 5.232, 22.294], [7.808, 4.119, 22.005], [6.07, 0.196, 20.151], [10.303, 7.009, 14.444], [7.586, 8.285, 18.092], [0.525, 3.218, 18.636], [7.699, 5.618, 18.266], [9.558, 1.35, 23.767], [0.807, 6.643, 21.81], [9.622, 5.499, 20.093], [9.474, 2.333, 13.558], [7.703, 5.047, 15.204], [6.05, 4.489, 16.473], [3.178, 9.954, 12.747], [9.567, 5.312, 16.398], [4.525, 3.853, 15.151], [1.884, 5.871, 12.73], [10.368, 6.15, 12.62], [4.482, 8.301, 17.317], [4.402, 0.32, 18.147], [9.37, 9.44, 18.16], [4.114, 4.41, 12.949], [2.64, 2.779, 19.916], [5.929, 3.351, 12.189], [2.656, 9.491, 18.303], [8.804, 4.855, 13.336], [9.575, 8.575, 16.252], [4.747, 0.068, 13.841], [2.398, 7.321, 15.938], [8.826, 8.645, 14.254]]}, "structure_after_r2SCAN": {"cell_angstrom": [10.5, 10.5, 29.0], "elements": "O O O O Si O O Si O O O Si O O Si O O Si O O O O O O O O O O Si O Si O Si O O Si O Si O O O O Si O Si O O Si O O Si Si Si O O Si O O O O O Si Si O Si Si O Si Si Si O O O O O O O O O O Hf Hf Hf Hf Hf O Hf O O Hf Hf O O O O O O O O Hf O O O Hf Hf O Hf O O Hf Hf O Hf O O Hf O O O O O O Hf O O Hf Hf Hf O O Hf Hf Hf O Hf O O O O O O O O O O Yb O O O Yb O Yb O O Yb O O Yb Yb O O Yb O Yb", "tags": "01000010101100001000110010110110011101110110101010101000111111100011011021212121222121112212122222112212122111122221211112211211211122221111122111111111111111111111", "positions_angstrom": [[1.927, 1.31, 7.57], [2.545, 3.482, 16.441], [3.949, 4.829, 5.799], [0.362, 1.265, 5.449], [1.901, 1.433, 5.937], [4.692, 8.739, 5.315], [6.111, 5.176, 10.223], [2.369, 4.428, 5.929], [1.494, 0.742, 17.821], [0.579, 6.617, 7.373], [9.818, 10.342, 13.744], [5.235, 6.659, 10.614], [9.398, 4.539, 7.15], [5.057, 4.369, 8.0], [8.849, 8.543, 5.995], [2.846, 0.21, 5.423], [0.911, 9.629, 11.393], [0.757, 1.27, 8.686], [10.086, 7.746, 5.273], [2.122, 8.178, 5.794], [5.171, 1.272, 12.011], [5.244, 2.648, 9.939], [7.41, 8.107, 5.362], [7.438, 3.297, 8.375], [0.249, 4.866, 9.468], [5.612, 6.641, 6.608], [5.132, 7.856, 9.487], [9.32, 8.054, 12.216], [5.364, 5.053, 6.569], [0.749, 8.34, 18.098], [3.014, 5.116, 11.931], [6.166, 9.104, 7.433], [8.04, 3.655, 6.898], [10.396, 3.984, 11.762], [7.875, 3.077, 11.574], [9.867, 8.922, 8.772], [9.86, 1.13, 7.882], [10.023, 8.878, 11.047], [1.225, 1.375, 12.54], [0.661, 2.272, 9.881], [2.357, 2.89, 5.375], [7.118, 6.942, 14.408], [0.122, 1.202, 13.755], [6.804, 4.389, 6.088], [0.856, 3.752, 10.496], [1.598, 4.3, 7.384], [6.492, 9.304, 13.672], [5.981, 8.136, 6.125], [2.964, 0.913, 10.568], [1.528, 5.65, 5.174], [5.97, 7.76, 13.622], [9.491, 1.085, 6.295], [6.058, 3.853, 9.146], [8.904, 10.156, 5.843], [3.611, 9.394, 7.621], [0.962, 7.053, 5.856], [2.381, 3.966, 10.912], [10.401, 7.76, 9.84], [9.002, 9.676, 10.006], [0.684, 9.964, 8.7], [3.761, 6.102, 10.862], [4.594, 1.162, 10.489], [3.678, 8.287, 15.826], [8.875, 8.168, 7.569], [4.966, 9.235, 8.512], [0.256, 5.11, 7.888], [5.797, 7.184, 12.073], [9.033, 3.484, 12.572], [3.306, 9.262, 6.021], [2.069, 0.185, 11.81], [5.16, 0.025, 9.479], [8.444, 2.309, 6.075], [2.534, 6.584, 23.739], [6.061, 2.706, 19.893], [2.53, 1.335, 23.742], [4.328, 2.973, 18.161], [6.031, 9.024, 23.798], [4.144, 1.838, 14.956], [4.278, 1.374, 21.788], [0.994, 1.404, 15.098], [9.532, 5.213, 22.267], [4.282, 2.628, 23.372], [0.783, 7.876, 23.369], [6.018, 4.235, 18.465], [7.78, 7.877, 23.369], [3.329, 9.897, 15.671], [2.553, 4.156, 18.423], [9.598, 0.588, 19.901], [7.781, 1.377, 21.787], [0.782, 2.626, 23.37], [0.989, 1.533, 19.647], [2.532, 9.025, 23.801], [2.639, 7.943, 19.777], [0.783, 4.098, 21.981], [0.778, 1.376, 21.786], [2.532, 3.776, 23.799], [9.53, 6.581, 23.74], [7.779, 6.627, 21.785], [7.497, 0.296, 18.047], [0.787, 6.967, 19.696], [6.03, 6.584, 23.739], [9.532, 3.772, 23.793], [0.936, 5.745, 18.053], [2.534, 10.463, 22.272], [9.527, 4.537, 18.263], [6.031, 1.335, 23.742], [6.031, 5.213, 22.268], [4.573, 7.798, 14.522], [6.388, 3.676, 14.125], [7.659, 6.956, 19.67], [4.33, 1.612, 19.671], [7.781, 9.35, 21.982], [6.032, 10.464, 22.272], [9.532, 9.021, 23.793], [6.032, 3.775, 23.796], [5.961, 9.466, 18.423], [4.279, 6.625, 21.782], [9.45, 7.978, 19.845], [5.974, 5.479, 20.165], [2.526, 0.19, 20.145], [4.192, 5.449, 18.22], [4.281, 4.098, 21.982], [4.281, 7.875, 23.369], [5.766, 8.017, 19.81], [8.146, 3.066, 18.461], [7.782, 2.628, 23.37], [7.682, 1.505, 19.615], [0.351, 7.054, 16.337], [4.282, 9.348, 21.983], [2.47, 5.437, 20.165], [2.546, 1.485, 16.174], [4.203, 6.713, 19.741], [9.533, 10.463, 22.27], [0.785, 9.349, 21.983], [2.532, 5.213, 22.269], [7.781, 4.1, 21.98], [6.042, 0.17, 20.147], [10.305, 7.06, 14.446], [7.543, 8.254, 18.115], [0.512, 3.201, 18.632], [7.674, 5.57, 18.278], [9.532, 1.331, 23.742], [0.781, 6.624, 21.785], [9.619, 5.449, 20.085], [9.535, 2.405, 13.65], [7.676, 5.066, 15.232], [6.04, 4.443, 16.487], [3.153, 9.965, 12.721], [9.538, 5.343, 16.41], [4.493, 3.902, 15.145], [1.856, 5.882, 12.674], [10.336, 6.19, 12.626], [4.481, 8.289, 17.294], [4.366, 0.278, 18.155], [9.313, 9.406, 18.199], [4.09, 4.407, 12.926], [2.612, 2.74, 19.907], [5.916, 3.342, 12.194], [2.612, 9.441, 18.3], [8.781, 4.875, 13.366], [9.514, 8.571, 16.272], [4.701, 0.105, 13.852], [2.33, 7.426, 15.987], [8.793, 8.666, 14.28]]}, "run_times": ["melt and quench of 2 cells with the learned potential PET-MAD, 64 runs (164 atoms): 2,050 to 5,884 s each on 4 vCPUs (AMD EPYC, Intel Xeon).", "r²SCAN relaxation in VASP, 128 runs (164 atoms): 921 to 14,231 s each on 16 vCPUs (AMD EPYC, Intel Xeon).", "HSE06 single point in VASP, 4 runs (164 atoms): 1,206 to 1,840 s each on 16 vCPUs (AMD EPYC)."]}